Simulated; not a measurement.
{"formula": "YPt2Sn", "space_group": "P6_3/mmc", "property": "plasma frequency and Fermi velocity", "method": {"name": "r²SCAN", "program": "The DFT code and BoltzTraP2 26.3.1", "known_error": "In our tests on 28 metals, its plasma frequencies missed the measured ones by 13% in the median and were mostly too high, most of all in the magnets Fe and FeSn, at 1.7 and 2.6 times the measured."}, "notes": ["BoltzTraP2 interpolated the bands from 264 irreducible k-points. The sums over the Fermi surface are at 300 K, without spin–orbit coupling. The plasma frequency is Drude's, unscreened. All electrons are taken to have one mean free path λ, which isn't calculated. Correlations that make electrons heavier are left out."], "caution": "The crystal's structure or ground state is in some doubt; see the notes after the results.", "structure": {"cell": {"a": 4.525, "c": 9.096}, "sites": [["Y", "2c", "1/3", "2/3", 0.25], ["Pt", "4f", "1/3", "2/3", 0.5882], ["Sn", "2a", 0, 0, 0]], "relaxed_in": "r²SCAN", "starting_structure": "a calculated one from the Materials Project"}, "values": {"plasma_frequency_eV": 4.77, "rms_fermi_velocity_1e5_m_per_s": 6.39, "resistivity_times_mean_free_path_1e-16_ohm_m2": 14.7, "lowest_plasma_frequency_eV": 3.24, "highest_plasma_frequency_eV": 5.38, "resistivity_times_mean_free_path_along_best_axis_1e-16_ohm_m2": 12.1, "resistivity_times_mean_free_path_along_worst_axis_1e-16_ohm_m2": 26.0}, "ground_state": {"method": "r²SCAN", "program": "dft", "energy_above_hull_meV_per_atom": 0, "magnetic_order": "none"}, "notes_on_the_results": {"notes": ["The plasma frequency is 5.38 eV in the ab plane and 3.24 along c, with a root mean square of 4.77.", "The resistivity times λ is 12.1 × 10⁻¹⁶ Ω m² in the ab plane and 26.0 along c, with a harmonic mean of 14.7.", "The remaining notes are on the crystal's structure and ground state.", "Learned potentials relaxed some other structures of this formula and put them higher, and DFT didn't calculate them, so one may still be lower."]}, "run_times": {"this_property": ["r²SCAN single point with band energies, 2 runs (8 atoms, 405 k-points): 8 s (bands at 42 k-points) and 17 s (bands at 135 k-points) on 4 vCPUs (AMD EPYC).", "r²SCAN single point with band energies, 3 runs (8 atoms, 405 k-points): from 10 s to 11 s (both of those: bands at 320 k-points) on 16 vCPUs (AMD EPYC), summing to 31 s.", "BoltzTraP2, band interpolation and Boltzmann transport, 3 runs (8 atoms, 5 bands): from 6 s (42 irreducible k-points) to 8 s (264 irreducible k-points) on 4 vCPUs (Intel Xeon), summing to 21 s.", "Together these used 11 vCPU-minutes."]}}